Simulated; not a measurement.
{"formula": "ScHf3", "space_group": "Pmmn", "property": "plasma frequency and Fermi velocity", "method": {"name": "r²SCAN", "program": "The DFT code and BoltzTraP2 26.3.1", "known_error": "In our tests on 28 metals, its plasma frequencies missed the measured ones by 13% in the median and were mostly too high, most of all in the magnets Fe and FeSn, at 1.7 and 2.6 times the measured."}, "notes": ["BoltzTraP2 interpolated the bands from 3408 irreducible k-points. The sums over the Fermi surface are at 300 K, without spin–orbit coupling. The plasma frequency is Drude's, unscreened. All electrons are taken to have one mean free path λ, which isn't calculated. Correlations that make electrons heavier are left out."], "values": {"plasma_frequency_eV": 3.23, "rms_fermi_velocity_1e5_m_per_s": 3.65, "resistivity_times_mean_free_path_1e-16_ohm_m2": 18.5, "lowest_plasma_frequency_eV": 3.08, "highest_plasma_frequency_eV": 3.48, "resistivity_times_mean_free_path_along_best_axis_1e-16_ohm_m2": 15.7, "resistivity_times_mean_free_path_along_worst_axis_1e-16_ohm_m2": 20.5}, "structure": {"origin_choice": 2, "cell": {"a": 5.044, "b": 6.436, "c": 5.58}, "sites": [["Sc", "2a", 0.25, 0.25, 0.1633], ["Hf", "2b", 0.25, 0.75, 0.1702], ["Hf", "4e", 0.25, 0.0014, 0.6663]], "relaxed_in": "r²SCAN", "starting_structure": "a calculated one from the Open Quantum Materials Database"}, "ground_state": {"method": "r²SCAN", "program": "dft", "energy_above_hull_meV_per_atom": 10, "magnetic_order": "none"}, "notes_on_the_results": {"notes": ["The plasma frequency is 3.48 eV along b, 3.11 along c and 3.08 along a, with a root mean square of 3.23. On their own k-mesh, these sums have 0.68 states per eV and atom at the Fermi level.", "The resistivity times λ is 15.7 × 10⁻¹⁶ Ω m² along b, 20.0 along a and 20.5 along c, with a harmonic mean of 18.5."]}, "run_times": {"this_property": ["r²SCAN single point with band energies (8 atoms, 252 k-points, bands at 84 k-points): 44 s on 4 vCPUs (Intel Xeon).", "r²SCAN single point with band energies, 9 runs (8 atoms, 252 k-points): from 21 s (bands at 498 k-points) to 66 s (bands at 1,309 k-points) on 16 vCPUs (Intel Xeon), summing to 5.6 min.", "BoltzTraP2, band interpolation and Boltzmann transport, 4 runs (8 atoms, 12 bands): from 3 s (84 irreducible k-points) to 15 s (1,309 irreducible k-points) on 4 vCPUs (AMD EPYC), summing to 29 s.", "BoltzTraP2, band interpolation and Boltzmann transport (8 atoms, 12 bands, 3,408 irreducible k-points): 45 s on 32 vCPUs (Intel Xeon).", "Together these used 2.0 vCPU-hours."]}}